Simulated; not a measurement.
{"formula": "LiTlSn2I6", "space_group": "R3", "property": "Bader charges", "method": {"name": "r²SCAN+rVV10, with Bader's analysis of the density", "program": "our DFT code", "known_error": "In our tests on over 100 crystals, our DFT code's and VASP's mean charges of an element differed by 0.01 e in the median, and by about 0.3 e at most, in perchlorates, where our DFT code's match a calculation with all the electrons."}, "notes": ["A Bader charge is not an oxidation state: in a salt it's usually smaller, and in an alloy it also counts how the atoms share the space.", "Our own script averages the atoms' charges, and gives any maximum of the density on a bond between two like atoms of a non-metal or metalloid to those atoms.", "The values leave out spin–orbit coupling.", "The remaining notes are on the crystal's structure and ground state.", "Without spin–orbit coupling, the gap in r²SCAN+rVV10 of a halide of Tl or Pb is typically about 10% too narrow.", "With spin–orbit coupling a gap in r²SCAN+rVV10 is usually too narrow, so it needn't be nearer the real one than the gap without."], "values": {"mean_charges_e": {"Li": 0.91, "Tl": 0.59, "Sn": 0.98, "I": -0.58}, "mean_basin_volumes_Å3": {"Li": 4.3, "Tl": 32.9, "Sn": 25.5, "I": 50.5}}, "structure": {"cell": {"a": 7.868, "c": 22.155}, "sites": [["Li", "3a", 0, 0, 0], ["Tl", "3a", 0, 0, 0.4889], ["Sn", "3a", 0, 0, 0.1839], ["Sn", "3a", 0, 0, 0.6725], ["I", "9b", 0.0081, 0.3506, 0.5896], ["I", "9b", 0.0483, 0.7016, 0.7477]], "relaxed_in": "r²SCAN+rVV10", "starting_structure": "a calculated one from the Alexandria database"}, "ground_state": {"method": "r²SCAN+rVV10", "program": "our DFT code", "energy_above_hull_meV_per_atom": 48, "magnetic_order": "none"}, "run_times": {"this_property": ["Our DFT code, r²SCAN+rVV10 single point with Bader charges (10 atoms, 100 k-points): 54 s on 4 vCPUs (Intel Xeon)."]}}